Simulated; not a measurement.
{"formula": "Au8Sn2Ge", "space_group": "C2/m", "property": "orbital make-up of the electronic states", "method": {"name": "r²SCAN, with Löwdin's projections of the states", "program": "our DFT code", "known_error": "In our tests on 61 crystals, our DFT code and VASP agreed within 0.05 eV on a centre and 1 point on a share nine times in ten, but another choice of orbitals often changes a share by 10 to 60% of itself, and typically moves a centre by 0.1 eV, or by 0.3 for an early metal's d and 0.7 for a metal's p."}, "notes": ["Our DFT code projects the states on free atoms' orbitals, made orthogonal by Löwdin's method, and our own script averages over energy, so counts and shares are approximate.", "A shell's centre is the mean energy of the middle 80% of its filled states, over all its element's atoms, and its marks are the means around their 10% and 90% points. Its count includes its share of the bonds, so a formally empty shell has one too.", "Energies are from the Fermi level, and states are counted down to −12 eV, or −17 for Sn 5s, Sn 5p, Ge 4s and Ge 4p. A shell may have gaps between its marks, so its centre is a mean and needn't be a level. Weight in a distant band can pull a mark far out, and the centre too.", "Densities of states are of both spins, and are converged to about 5%, except beside narrow peaks and in dips. Those at the Fermi level are averaged over about 0.1 eV, so beside a steep edge they take in its tail.", "The rest of the states lies in shells that aren't named, such as most elements' outer s, or in no orbital, as between the atoms. Most metals' empty p shells aren't projected on, so their neighbours' counts and shares take in part of that weight.", "These states are calculated without spin–orbit coupling, which would split Au 5d and Sn 5p."], "caution": "The crystal's structure or ground state is in some doubt; see the notes after the results.", "structure": {"cell": {"a": 20.042, "b": 5.514, "c": 4.151, "beta": 99.67}, "sites": [["Au", "4i", 0.0803, 0, 0.5714], ["Au", "4i", 0.4541, 0, 0.2222], ["Au", "8j", 0.1558, 0.247, 0.149], ["Sn", "4i", 0.2811, 0, 0.2989], ["Ge", "2a", 0, 0, 0]], "relaxed_in": "r²SCAN", "starting_structure": "a calculated one from the Alexandria database"}, "values": {"filled_shells": {"Au 5d": {"electrons_per_atom": 9.7, "centre_eV": -4.52, "lower_mark_eV": -6.3, "upper_mark_eV": -2.7}, "Sn 5s": {"electrons_per_atom": 1.7, "centre_eV": -7.25, "lower_mark_eV": -9.9, "upper_mark_eV": -1.5}, "Sn 5p": {"electrons_per_atom": 2.6, "centre_eV": -3.78, "lower_mark_eV": -7.2, "upper_mark_eV": -0.5}, "Ge 4s": {"electrons_per_atom": 1.8, "centre_eV": -8.31, "lower_mark_eV": -10.5, "upper_mark_eV": -1.5}, "Ge 4p": {"electrons_per_atom": 2.8, "centre_eV": -3.98, "lower_mark_eV": -6.9, "upper_mark_eV": -0.6}}, "states_at_the_fermi_level_per_eV_per_atom": 0.32, "mean_states_per_eV_per_atom_in_ranges_from_the_fermi_level": {"−1.5 to 0 eV": 0.37, "−0.3 to 0 eV": 0.36, "0 to 0.3 eV": 0.34, "0 to 1.5 eV": 0.33}, "shares_at_the_fermi_level_percent": {"Sn 5p": 27, "Au 5d": 21, "Ge 4p": 12, "Sn 5s": 6, "Ge 4s": 2, "the rest": 32}, "states_at_the_fermi_level_per_eV_per_atom_of_its_element": {"Au 5d": 0.092, "Sn 5s": 0.1, "Sn 5p": 0.48, "Ge 4s": 0.08, "Ge 4p": 0.44}}, "ground_state": {"method": "r²SCAN", "program": "our DFT code", "energy_above_hull_meV_per_atom": 102, "magnetic_order": "none"}, "notes_on_the_results": {"notes": ["Within 1.5 eV of the Fermi level the density of states, per eV and atom and averaged over about 0.1 eV, is highest (0.40) at −0.70 eV. Within 1.5 eV of the Fermi level it is lowest (0.26) at +0.80 eV.", "The remaining notes are on the crystal's structure and ground state.", "The crystal's relaxation moved far from the starting structure."]}, "run_times": {"this_property": ["Our DFT code, r²SCAN single point with density of states (11 atoms, 441 k-points, 2,704-point k-mesh for the density of states): 2.4 min on 16 vCPUs (Intel Xeon)."]}}